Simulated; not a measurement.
{"formula": "BaAu6Ga2Ge2", "space_group": "P-1", "property": "orbital make-up of the electronic states", "method": {"name": "r²SCAN, with Löwdin's projections of the states", "program": "our DFT code", "known_error": "In our tests on 61 crystals, our DFT code and VASP agreed within 0.05 eV on a centre and 1 point on a share nine times in ten, but another choice of orbitals often changes a share by 10 to 60% of itself, and typically moves a centre by 0.1 eV, or by 0.3 for an early metal's d and 0.7 for a metal's p."}, "notes": ["Our DFT code projects the states on free atoms' orbitals, made orthogonal by Löwdin's method, and our own script averages over energy, so counts and shares are approximate.", "A shell's centre is the mean energy of the middle 80% of its filled states, over all its element's atoms, and its marks are the means around their 10% and 90% points. Its count includes its share of the bonds, so a formally empty shell has one too.", "Energies are from the Fermi level, and states are counted down to −12 eV, or −17 for Ba 5p, Ga 4s, Ga 4p, Ge 4s and Ge 4p. A shell may have gaps between its marks, so its centre is a mean and needn't be a level. Weight in a distant band can pull a mark far out, and the centre too.", "Densities of states are of both spins, and are converged to about 5%, except beside narrow peaks and in dips. Those at the Fermi level are averaged over about 0.1 eV, so beside a steep edge they take in its tail.", "The rest of the states lies in shells that aren't named, such as most elements' outer s, or in no orbital, as between the atoms. Most metals' empty p shells aren't projected on, so their neighbours' counts and shares take in part of that weight.", "The empty d shell of Ba is projected on for the shares, and not for the counts.", "The d shell of Ba is wide enough to take in part of the neighbours' states, so its weight at the Fermi level can be too high.", "These states are calculated without spin–orbit coupling, which would split Au 5d and Ba 5p.", "The remaining notes are on the crystal's structure and ground state.", "The crystal's structure is within 0.1 Å of space group C2/m."], "values": {"filled_shells": {"Ba 5p": {"electrons_per_atom": 6.0, "centre_eV": -14.61, "lower_mark_eV": -14.7, "upper_mark_eV": -14.6}, "Au 5d": {"electrons_per_atom": 9.6, "centre_eV": -5.11, "lower_mark_eV": -6.6, "upper_mark_eV": -3.7}, "Ga 4s": {"electrons_per_atom": 1.3, "centre_eV": -7.21, "lower_mark_eV": -10.2, "upper_mark_eV": -1.5}, "Ga 4p": {"electrons_per_atom": 2.5, "centre_eV": -4.17, "lower_mark_eV": -8.4, "upper_mark_eV": -0.8}, "Ge 4s": {"electrons_per_atom": 1.7, "centre_eV": -8.55, "lower_mark_eV": -11.0, "upper_mark_eV": -2.0}, "Ge 4p": {"electrons_per_atom": 2.9, "centre_eV": -3.71, "lower_mark_eV": -7.3, "upper_mark_eV": -0.7}}, "states_at_the_fermi_level_per_eV_per_atom": 0.33, "mean_states_per_eV_per_atom_in_ranges_from_the_fermi_level": {"−1.5 to 0 eV": 0.27, "−0.3 to 0 eV": 0.25, "0 to 0.3 eV": 0.39, "0 to 1.5 eV": 0.4}, "shares_at_the_fermi_level_percent": {"Ge 4p": 22, "Ga 4p": 16, "Ba 5d": 13, "Au 5d": 13, "Ge 4s": 4, "Ga 4s": 4, "the rest": 28}, "states_at_the_fermi_level_per_eV_per_atom_of_its_element": {"Ba 5d": 0.48, "Au 5d": 0.078, "Ga 4s": 0.078, "Ga 4p": 0.3, "Ge 4s": 0.078, "Ge 4p": 0.4}}, "structure": {"cell": {"a": 6.492, "b": 6.496, "c": 6.945, "alpha": 87.79, "beta": 87.43, "gamma": 62.68}, "sites": [["Ba", "1a", 0, 0, 0], ["Au", "2i", 0.0355, 0.478, 0.7853], ["Au", "2i", 0.483, 0.482, 0.6974], ["Au", "2i", 0.4823, 0.0341, 0.7836], ["Ga", "2i", 0.3676, 0.3661, 0.0387], ["Ge", "2i", 0.2952, 0.2998, 0.4543]], "relaxed_in": "r²SCAN", "starting_structure": "a calculated one from the Alexandria database"}, "ground_state": {"method": "r²SCAN", "program": "our DFT code", "energy_above_hull_meV_per_atom": 124, "magnetic_order": "none"}, "notes_on_the_results": {"notes": ["Within 1.5 eV of the Fermi level the density of states, per eV and atom and averaged over about 0.1 eV, is highest (0.45) at +0.35 eV. Within 1.5 eV of the Fermi level it is lowest (0.19) at −0.35 eV."]}, "run_times": {"this_property": ["Our DFT code, r²SCAN single point with density of states, 2 runs (11 atoms, 180 k-points, 1,440-point k-mesh for the density of states): 2.2 to 2.6 min each on 16 vCPUs (Intel Xeon).", "Of these, the runs added for the analysis of the shells (methods run: r²SCAN) used 42 vCPU-minutes.", "Of these, the runs added for the analysis of the Fermi level (methods run: r²SCAN) used 35 vCPU-minutes.", "A calculation may also rest on runs that weren't added for it."]}}